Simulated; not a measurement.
{"formula": "Sr4GaBi4", "space_group": "P4_2/nmc", "property": "orbital make-up of the electronic states", "method": {"name": "r²SCAN+rVV10, with Löwdin's projections of the states", "program": "our DFT code", "known_error": "In our tests on 61 crystals, our DFT code and VASP agreed within 0.05 eV on a centre and 1 point on a share nine times in ten, but another choice of orbitals often changes a share by 10 to 60% of itself, and typically moves a centre by 0.1 eV, or by 0.3 for an early metal's d and 0.7 for a metal's p."}, "notes": ["Our DFT code projects the states on free atoms' orbitals, made orthogonal by Löwdin's method, and our own script averages over energy, so counts and shares are approximate.", "A shell's centre is the mean energy of the middle 80% of its filled states, over all its element's atoms, and its marks are the means around their 10% and 90% points. Its count includes its share of the bonds, so a formally empty shell has one too.", "Energies are from the Fermi level, and states are counted down to −17 eV. A shell may have gaps between its marks, so its centre is a mean and needn't be a level. Weight in a distant band can pull a mark far out, and the centre too.", "Densities of states are of both spins, and are converged to about 5%, except beside narrow peaks and in dips. Those at the Fermi level are averaged over about 0.1 eV, so beside a steep edge they take in its tail.", "The rest of the states lies in shells that aren't named, such as most elements' outer s, or in no orbital, as between the atoms. Most metals' empty p shells aren't projected on, so their neighbours' counts and shares take in part of that weight.", "The empty d shell of Sr is projected on for the shares, and not for the counts.", "The d shell of Sr is wide enough to take in part of the neighbours' states, so its weight at the Fermi level can be too high.", "These states are calculated without spin–orbit coupling, which would split Bi 6p."], "values": {"filled_shells": {"Ga 4s": {"electrons_per_atom": 1.2, "centre_eV": -6.55, "lower_mark_eV": -10.8, "upper_mark_eV": -5.4}, "Ga 4p": {"electrons_per_atom": 2.2, "centre_eV": null, "lower_mark_eV": null, "upper_mark_eV": -1.4}, "Bi 6s": {"electrons_per_atom": 1.8, "centre_eV": -10.13, "lower_mark_eV": -10.7, "upper_mark_eV": -8.2}, "Bi 6p": {"electrons_per_atom": 4.4, "centre_eV": -1.28, "lower_mark_eV": -3.0, "upper_mark_eV": -0.3}}, "states_at_the_fermi_level_per_eV_per_atom": 0.44, "mean_states_per_eV_per_atom_in_ranges_from_the_fermi_level": {"−1.5 to 0 eV": 0.94, "−0.3 to 0 eV": 0.55, "0 to 0.3 eV": 0.31, "0 to 1.5 eV": 0.17}, "shares_at_the_fermi_level_percent": {"Bi 6p": 80, "Sr 4d": 17, "the rest": 2}, "states_at_the_fermi_level_per_eV_per_atom_of_its_element": {"Sr 4d": 0.17, "Ga 4s": 0.003, "Ga 4p": 0.016, "Bi 6s": 0.004, "Bi 6p": 0.79}}, "structure": {"origin_choice": 2, "cell": {"a": 9.666, "c": 6.969}, "sites": [["Sr", "8g", 0.25, 0.0104, 0.5465], ["Ga", "2a", 0.75, 0.25, 0.75], ["Bi", "8g", 0.25, 0.5088, 0.0345]], "relaxed_in": "r²SCAN+rVV10", "starting_structure": "a calculated one from the Alexandria database"}, "ground_state": {"method": "r²SCAN+rVV10", "program": "our DFT code", "energy_above_hull_meV_per_atom": 31, "magnetic_order": "none"}, "notes_on_the_results": {"notes": ["Part of Ga 4p lies far down, among the s bands, which pull its lower mark down to −10.1 eV, and can pull its centre too, which comes out at −3.73 eV, so neither is given as a value.", "Within 1.5 eV of the Fermi level the density of states, per eV and atom and averaged over about 0.1 eV, is highest (1.48) at −0.50 eV. It stays above half of that from −1.48 to −0.28 eV. Within 1.5 eV of the Fermi level it is lowest (0.026) at +0.60 eV.", "The remaining notes are on the crystal's structure and ground state.", "Spin–orbit coupling takes the ground state's density of states at the Fermi level from 0.44 to 0.33 per eV per atom."]}, "run_times": {"this_property": ["Our DFT code, r²SCAN+rVV10 single point with density of states, 2 runs (18 atoms, 80 k-points, 490-point k-mesh for the density of states): 62 to 77 s each on 16 vCPUs (Intel Xeon).", "Of these, the runs added for the analysis of the shells (methods run: r²SCAN+rVV10) used 21 vCPU-minutes.", "Of these, the runs added for the analysis of the Fermi level (methods run: r²SCAN+rVV10) used 17 vCPU-minutes.", "A calculation may also rest on runs that weren't added for it."]}}